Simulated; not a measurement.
{"material": "amorphous Sb₂₄Ge₁₀Se₆₆", "family": "selector and phase-change alloys", "design": {"base": "Se", "second": "Sb", "second_percent": 24, "third": "Ge", "third_percent": 10, "fourth": null, "fourth_percent": 0}, "nominal_atomic_percent": {"Ge": 10.0, "Sb": 24.0, "Se": 66.0}, "method": "A learned potential (a NEP) cooled 6 melts of about 100 atoms (starting temperature 1200 K) at 0.7 K/ps, under 0.3 GPa, and another, PET-MAD, annealed them. r²SCAN+rVV10 then relaxed each glass's atoms and volume at 0 K. The melts were cooled under a load, which was chosen to bring six trial glasses near their measured densities. So fast a quench leaves more disorder than a real glass has, and the composition may really crystallise or unmix. VASP then calculated the cells in r²SCAN+rVV10 at one k-point, without spin. A cell counts as relaxed if no force is over 0.15 eV/Å. A learned potential proposes how the ions follow a strain or a field, and directions in which it slides are pinned. That can leave one cell's modulus a fifth too high. The moduli are Voigt's averages, an upper bound. Neighbours are counted within 0.4 Å of the sum of their covalent radii but not across four-membered rings, and their means are over the atoms. The mean bond length averages each kind of bond's median. The formation energy is from the elements' crystals and molecules, whose runs had their own cutoff and k-meshes, with no correction. The electrons' responses are plain r²SCAN's. The spectrum is of independent electrons on a finer mesh, with the empty bands raised by HSE06's shift. Tauc's line is fitted where α is 100,000 to 400,000 per cm. The index is at 1550 nm, from that spectrum alone. The index leaves out the defects' absorption, below the Tauc gap or under 0.25 eV in r²SCAN. A nearly gapless cell's index can be a fifth from the others'.", "check_against_measurements": {"summary": "Against measurements on chalcogenide films and glasses, this method's mean error, and its root-mean-square error in a change, were: density 3% low and 4% (32 cases, and 1 with no value); Young's modulus 14% low and 20% (32 cases); index 7% high and 11% (18 cases); dielectric constant κ 4% high and 24% (8 cases, and 2 with no value); Tauc gap 22% low and 29% (27 cases). Over amorphous materials of all sorts, they were 1% high and 2% for 50 bond lengths, and 1% high and 13% for 53 coordination numbers. Between like materials the Tauc gap did no better than predicting no change. There were too few cases to judge dielectric constant κ. No formation energy or thermal conductivity was compared.", "properties": {"density": {"bar": "met", "least_change_taken_as_resolved": "10%"}, "Young's modulus": {"bar": "missed, with an error in a change of 20%, against a bar of 13% and 44% for predicting no change", "least_change_taken_as_resolved": "22%"}, "refractive index": {"bar": "missed, with an error in a change of 11%, against a bar of 3.5% and 22% for predicting no change", "least_change_taken_as_resolved": "13%"}, "mean bond length": {"bar": "missed, with an error in a change of 2.7% among films, against a bar of 2% and 22% for predicting no change", "least_change_taken_as_resolved": "4%"}, "mean coordination number": {"bar": "missed, with an error in a change of 13% (15% among films), against a bar of 10% and 69% for predicting no change", "least_change_taken_as_resolved": "17%"}}, "failed": {"Tauc gap, between like materials": "an error in a change of 29%, against a bar of 9% and 24% for predicting no change"}}, "remarks": ["Tauc's line is fitted to the cells' mean r²SCAN spectrum of independent electrons, raised by that much, where α is 100,000 to 400,000 cm⁻¹."], "caution": "Some of these results are doubtful; see the notes after them.", "density_g_per_cm3": {"mean": 4.83, "standard_error": 0.03, "cells": 6}, "youngs_modulus_gpa": {"mean": 18.276, "standard_error": 0.776, "cells": 6}, "refractive_index": {"mean": 2.977, "standard_error": 0.014, "cells": 4}, "static_dielectric_constant": {"mean": 17.664, "standard_error": 0.695, "cells": 4}, "tauc_gap_ev": {"mean": 1.467, "standard_error": 0.075, "cells": 4}, "mean_coordination": {"mean": 2.543, "standard_error": 0.017, "cells": 6}, "mean_bond_length_angstrom": {"mean": 2.54, "standard_error": 0.003, "cells": 6}, "formation_energy_ev_per_atom": {"mean": -0.171, "standard_error": 0.004, "cells": 6}, "reuss_lower_bound_on_youngs_modulus_gpa": 15.647, "neighbours": {"Ge": {"Se": {"number": 4.0, "median_distance_angstrom": 2.38}}, "Sb": {"Se": {"number": 3.243, "median_distance_angstrom": 2.642}}, "Se": {"Ge": {"number": 0.606, "median_distance_angstrom": 2.38}, "Sb": {"number": 1.179, "median_distance_angstrom": 2.642}, "Se": {"number": 0.283, "median_distance_angstrom": 2.371}}}, "spectrum": {"note": "Near and below the gap it includes the defect states that so fast a quench leaves.", "photon_energy_ev": [0.5, 1.0, 1.5, 2.0, 2.5, 3.0, 3.5, 4.0, 4.5], "epsilon_2": [0.0, 1.086, 0.733, 2.573, 5.913, 9.255, 10.844, 11.186, 10.592]}, "notes_on_the_results": {"remarks": ["Cell 3's response to a field is kept, but is doubtful. Its gap in r²SCAN is under 0.25 eV on the spectrum's finer mesh, and defect levels often inflate such a cell's ε∞, which here is 10.1.", "Where a cell's gap on that mesh is over 0.25 eV, ε∞ is 8.5, 9.4, 8.6.", "HSE06's highest filled and lowest empty levels at Γ, which may be a defect's, lie 1.74, 0.55, 0.55, 1.05 eV apart in the cells. It puts the six levels on each side of the gap 0.45 eV further apart, on average, than r²SCAN does.", "The cells' own indices are 2.981, 2.941, 3.008, 2.976, and those cells' mean density is 4.855 g/cm³."]}, "run_times": ["melt and quench on a learned NEP in LAMMPS, and an anneal on PET-MAD-S 1.6, 6 runs (100 atoms): 649 to 1,575 s each on 4 vCPUs (AMD EPYC, Intel Xeon).", "r²SCAN+rVV10 relaxation in VASP, 6 runs (100 atoms): 1,073 to 1,925 s each on 16 vCPUs (AMD EPYC).", "r²SCAN response to a field in VASP, 4 runs (100 atoms): 1,463 to 4,115 s each on 16 vCPUs (AMD EPYC, Intel Xeon).", "r²SCAN+rVV10 force constants in VASP, 4 runs (100 atoms): 569 to 915 s each on 16 vCPUs (AMD EPYC).", "r²SCAN+rVV10 elastic constants in VASP, 6 runs (100 atoms): 575 to 1,424 s each on 16 vCPUs (AMD EPYC, Intel Xeon).", "HSE06 levels in VASP, 4 runs (100 atoms): 166 to 274 s each on 16 vCPUs (AMD EPYC, Intel Xeon).", "r²SCAN optical spectrum in VASP, 4 runs (100 atoms): 391 to 442 s each on 16 vCPUs (Intel Xeon)."]}